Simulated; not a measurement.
{"material": "amorphous Ga₁₂Se₅₃S₃₅", "nominal_atomic_percent": {"Ga": 12.0, "S": 35.0, "Se": 53.0}, "how_its_cells_were_made": "A learned potential (a NEP) cooled 6 melts of about 100 atoms (starting temperature 1200 K) at 0.7 K/ps, under 0.3 GPa, and another, PET-MAD, annealed them. VASP, in r²SCAN+rVV10 without spin, then relaxed each glass's atoms and volume at 0 K. The melts were cooled under a load, which was chosen to bring six trial glasses near their measured densities. So fast a quench leaves more disorder than a real glass has, and the composition may really crystallise or unmix.", "cell": "Number 5 of 6. One cell's values scatter about the glass's.", "atoms_in_the_cell": {"Ga": 12, "S": 35, "Se": 53}, "structure": {"method": "A learned potential's quench, last relaxed in r²SCAN+rVV10 by our DFT code.", "cubic_cell_side_angstrom": 14.14, "positions_angstrom": {"Ga": [[13.76, 5.01, 8.32], [0.43, 13.06, 9.14], [10.96, 6.4, 10.9], [0.62, 0.92, 12.28], [11.85, 10.21, 5.22], [10.16, 6.38, 7.55], [12.81, 8.48, 8.61], [2.19, 7.21, 8.98], [1.46, 0.36, 5.69], [1.31, 10.24, 6.93], [1.31, 10.07, 10.65], [13.44, 1.61, 8.27]], "S": [[6.04, 10.61, 3.58], [10.61, 0.79, 6.69], [1.99, 11.42, 8.9], [12.53, 6.67, 7.28], [13.31, 6.61, 1.57], [6.23, 7.86, 5.39], [12.92, 5.15, 10.61], [13.69, 11.03, 11.92], [13.71, 13.79, 7.13], [3.86, 7.93, 10.47], [1.77, 5.0, 8.84], [1.29, 2.9, 13.27], [0.36, 8.07, 10.1], [2.29, 6.39, 13.4], [9.89, 10.02, 2.52], [11.41, 12.35, 4.54], [6.77, 3.13, 12.38], [7.39, 11.87, 4.59], [7.32, 10.36, 10.33], [10.3, 13.94, 1.15], [10.92, 6.7, 13.19], [7.91, 11.3, 13.52], [12.93, 3.37, 7.06], [3.08, 12.95, 5.73], [11.89, 2.72, 1.67], [12.23, 5.75, 3.13], [8.74, 10.52, 11.86], [13.12, 9.26, 3.59], [4.38, 6.94, 2.16], [2.78, 6.93, 3.45], [7.17, 4.79, 13.42], [7.91, 2.74, 1.42], [3.18, 9.44, 11.74], [9.82, 9.26, 5.64], [9.69, 8.65, 7.61]], "Se": [[1.06, 1.2, 9.87], [2.11, 3.71, 2.22], [12.82, 5.63, 13.85], [4.81, 13.23, 0.49], [3.68, 5.34, 12.08], [5.87, 2.65, 7.37], [4.12, 0.98, 3.3], [13.02, 10.45, 7.33], [12.25, 9.21, 12.43], [7.12, 13.54, 8.33], [2.24, 8.1, 6.78], [12.48, 0.86, 12.92], [8.83, 2.03, 6.15], [6.56, 9.65, 0.13], [9.96, 0.36, 10.65], [7.54, 13.64, 3.34], [8.06, 7.9, 0.29], [12.65, 12.27, 10.4], [10.04, 12.86, 6.17], [2.65, 4.86, 4.21], [10.89, 1.05, 2.85], [4.23, 2.79, 1.73], [5.4, 12.73, 12.39], [6.22, 1.21, 4.31], [4.73, 6.06, 7.96], [3.43, 3.06, 12.94], [7.76, 0.8, 10.17], [12.0, 10.08, 1.85], [1.2, 12.21, 1.25], [13.07, 3.71, 3.25], [1.76, 11.36, 4.88], [11.13, 2.0, 9.32], [1.18, 0.35, 1.87], [11.11, 8.88, 10.33], [4.0, 1.34, 7.76], [2.03, 13.14, 12.5], [4.81, 9.61, 5.06], [12.01, 3.23, 11.31], [9.28, 5.5, 9.59], [3.83, 14.0, 11.18], [3.53, 7.87, 0.34], [9.64, 3.67, 4.66], [2.22, 2.42, 6.62], [8.22, 11.5, 8.68], [3.47, 11.61, 1.55], [8.88, 5.63, 5.65], [12.1, 13.08, 0.24], [7.25, 1.42, 13.97], [9.01, 8.01, 2.46], [9.14, 4.23, 0.3], [5.81, 4.3, 9.05], [14.09, 0.46, 3.84], [6.47, 7.64, 7.53]]}}, "density": {"method": "The volume that VASP's r²SCAN+rVV10 gave after the learned potential's quench.", "known_error": "It was about 4% under the measured density in 32 chalcogenide glasses and films.", "g_per_cm3": 3.61}, "thermal_conductivity": {"method": "Calculated by the harmonic theory of Allen and Feldman, in r²SCAN+rVV10 without spin, by our plane-wave PAW DFT code. That relaxed the cell's atoms again at its volume, to 0.003 eV/Å, and found its force constants by perturbation theory, at 420 eV and Γ. They were interpolated to 4×4×4 wavevectors. The long-ranged forces of the Born charges are left out in this cell, where the filled and empty levels at that k-point, which may be a defect's, lie within 0.5 eV, and the levels there are smeared by 0.05 eV. A mode's diffusivity sums its couplings to the others by the heat flux, and we gave that sum's delta function a Gaussian's standard deviation of 0.44 meV, which is four spacings of the lower half of the modes. The modes have Bose–Einstein statistics, and the structure is frozen at every temperature. Anharmonicity, the long free paths of sound waves, any electrons' heat and a film's interfaces are left out.", "known_error": "It usually reads low, and it failed its check on changes. For about 35 chalcogenide glasses and films at room temperature, it gave a median of about 0.75 of the measured value, and 0.6 to 1.15 for eight in ten. Most bulk selenides read about 0.7, as did Ge₂Sb₂Te₅, the best-measured film, while one laboratory's films and two Te-rich glasses mostly read high. It followed the changes among bulk Ge–Ga–Se glasses, but among like tellurides it did worse than assuming none. Other temperatures are unchecked, and many such glasses soften or crystallise below 600 K.", "at_300_k_w_per_m_k": 0.142, "along_x_y_and_z_at_300_k_w_per_m_k": [0.116, 0.181, 0.13], "by_temperature_w_per_m_k": {"100 K": 0.129, "150 K": 0.136, "200 K": 0.14, "250 K": 0.141, "300 K": 0.142, "400 K": 0.143, "500 K": 0.144, "600 K": 0.144}}, "run_times": ["r²SCAN+rVV10 relaxation, perturbation theory and Allen–Feldman sums in our DFT code (100 atoms): 2,773 s on 16 vCPUs (AMD EPYC)."]}